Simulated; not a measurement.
{"formula": "CsLiZn2Br6", "space_group": "C2/c", "property": "orbital make-up of the electronic states", "method": {"name": "r²SCAN+rVV10, with Löwdin's projections of the states", "program": "our DFT code", "known_error": "In our tests on 61 crystals, our DFT code and VASP agreed within 0.05 eV on a centre and 1 point on a share nine times in ten, but another choice of orbitals often changes a share by 10 to 60% of itself, and typically moves a centre by 0.1 eV, or by 0.3 for an early metal's d and 0.7 for a metal's p."}, "notes": ["Our DFT code projects the states on free atoms' orbitals, made orthogonal by Löwdin's method, and our own script averages over energy, so counts and shares are approximate.", "A shell's centre is the mean energy of the middle 80% of its filled states, over all its element's atoms, and its marks are the means around their 10% and 90% points. Its count includes its share of the bonds, so a formally empty shell has one too.", "In our tests against measurement (in arXiv:1505.05245 and arXiv:2007.11150), r²SCAN put the d states of Zn and Cd 1.6 to 3.2 eV too high.", "Energies are from the valence-band top, and states are counted down to −17 eV. A shell may have gaps between its marks, so its centre is a mean and needn't be a level. Weight in a distant band can pull a mark far out, and the centre too.", "The shares of the highest filled and the lowest empty state are means over any states that are degenerate with them. Those within 0.3 eV can differ, since a flatter band nearby can outweigh that state.", "The empty d shell of Cs isn't projected on, so the other atoms' shares take in part of that weight.", "These states are calculated without spin–orbit coupling, which would split Br 4p and Cs 5p.", "The remaining notes are on the crystal's structure and ground state.", "The gap of a halide in r²SCAN+rVV10 is typically 25 to 35% too narrow, by our tests."], "caution": "Some of these results are doubtful; see the notes after them.", "structure": {"cell": {"a": 13.555, "b": 15.983, "c": 6.446, "beta": 96.58}, "sites": [["Cs", "4e", 0, 0.1191, 0.25], ["Li", "4e", 0, 0.6257, 0.25], ["Zn", "8f", 0.1947, 0.4219, 0.192], ["Br", "8f", 0.1093, 0.3053, 0.0336], ["Br", "8f", 0.1323, 0.0843, 0.7738], ["Br", "8f", 0.136, 0.4419, 0.5428]], "relaxed_in": "r²SCAN+rVV10", "starting_structure": "a calculated one from the Alexandria database"}, "values": {"filled_shells": {"Cs 5p": {"electrons_per_atom": 6.0, "centre_eV": -6.36, "lower_mark_eV": -6.4, "upper_mark_eV": -6.2}, "Zn 3d": {"electrons_per_atom": 10.0, "centre_eV": -5.42, "lower_mark_eV": -5.6, "upper_mark_eV": -4.8}, "Br 4p": {"electrons_per_atom": 5.7, "centre_eV": -1.27, "lower_mark_eV": -3.4, "upper_mark_eV": -0.2}}, "shares_within_0.3_eV_of_the_valence_band_top_percent": {"Br 4p": 97, "Zn 3d": 2, "the rest": 1}, "shares_within_0.3_eV_of_the_conduction_band_bottom_percent": {"Br 4p": 16, "the rest": 84}, "shares_of_the_highest_filled_state_percent": {"Br 4p": 97, "Zn 3d": 2, "the rest": 1}, "shares_of_the_lowest_empty_state_percent": {"Br 4p": 12, "the rest": 88}}, "ground_state": {"method": "r²SCAN+rVV10", "program": "our DFT code", "energy_above_hull_meV_per_atom": 60, "magnetic_order": "none"}, "notes_on_the_results": {"notes": ["The highest energy at which Cs 5p holds most of the states is −6.28 eV, and the next band begins 0.60 eV above that.", "The rest of the states lies in shells that aren't named, such as most elements' outer s, or in no orbital, as between the atoms. At the conduction-band bottom it is so large that the named shells are a poor description. Most metals' empty p shells aren't projected on, so their neighbours' counts and shares take in part of that weight.", "The remaining notes are on the crystal's structure and ground state.", "The crystal's relaxation moved far from the starting structure.", "The crystal lies 60 meV per atom above another structure of this formula, one from our own calculations in space group P1."]}, "run_times": {"this_property": ["Our DFT code, r²SCAN+rVV10 single point with density of states (20 atoms, 36 k-points, 324-point k-mesh for the density of states): 69 s on 16 vCPUs (Intel Xeon)."]}}